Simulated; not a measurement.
{"formula": "Zn2Mo3O8", "space_group": "P6_3mc", "property": "relaxed structure and ground state", "method": {"name": "r²SCAN+rVV10", "program": "dft", "in_general": "The crystal is relaxed with density functional theory in a plane-wave PAW code, using r²SCAN+rVV10, with spin. That is r²SCAN, a meta-GGA functional, with the nonlocal rVV10 term for dispersion forces. DFT starts from a learned potential's guess (PET-MAD or PET-OMat) where that lies near the starting structure, and from the starting structure too where the guess goes far. A few collinear magnetic orders are tried wherever a moment survives, and the relaxation keeps the starting symmetry unless such an order lowers it. All this is at 0 K, for perfectly ordered crystals, without zero-point energy, spin–orbit coupling or a Hubbard U."}, "structure": {"cell": {"a": 5.749, "c": 9.878}, "sites": [["Zn", "2b", "1/3", "2/3", 0], ["Zn", "2b", "1/3", "2/3", 0.4326], ["Mo", "6c", 0.1454, 0.8546, 0.6988], ["O", "2a", 0, 0, 0.0559], ["O", "2b", "1/3", "2/3", 0.8045], ["O", "6c", 0.1665, 0.8335, 0.3166], ["O", "6c", 0.4885, 0.5115, 0.5836]], "relaxed_in": "r²SCAN+rVV10", "starting_structure": "a measured one from the Crystallography Open Database", "before_relaxation": {"space_group": "P6_3mc", "cell": {"a": 5.784, "c": 9.9}, "sites": [["Zn", "2b", "1/3", "2/3", 0], ["Zn", "2b", "1/3", "2/3", 0.4353], ["Mo", "6c", 0.146, 0.854, 0.6986], ["O", "2a", 0, 0, 0.0567], ["O", "2b", "1/3", "2/3", 0.8034], ["O", "6c", 0.1672, 0.8328, 0.3152], ["O", "6c", 0.4884, 0.5116, 0.5823]]}}, "values": {"volume_Å3_per_atom": 10.88, "density_g_per_cm3": 6.42, "formation_energy_eV_per_atom": -2.039, "cohesive_energy_eV_per_atom": 5.44, "band_gap_eV": 1.92, "least_direct_gap_eV": 1.93, "magnetic_order": "none"}, "measured": ["Measured at an unlisted temperature: a = 5.784 Å and c = 9.900 Å (Abe et al., Journal of Solid State Chemistry, 2009; COD 1563740). The relaxed volume is 1.4% smaller. In the measured cell, the relaxed fractional coordinates put every atom within 0.04 Å of its measured place."], "notes_on_the_results": {"notes": ["Relaxed Zn₂Mo₃O₈: space group P6_3mc, 26 atoms in the primitive cell, 10.88 Å³ per atom, 6.42 g/cm³", "Neighbours: Zn1 has 4 O (1 at 1.93 and 3 at 1.96 Å) [ZnO₄ tetrahedron, angles 103 to 115°]. Zn2 has 6 O (3 at 2.02 and 3 at 2.15 Å) [ZnO₆ octahedron, angles 77 to 96°]. Mo has 6 O at 1.95 to 2.14 Å and 2 Mo at 2.51 Å [MoO₆ octahedron, angles 79 to 101°]. O1 has 3 Mo at 2.02 Å. O2 has 1 Zn at 1.93 Å and 3 Mo at 2.14 Å. O3 has 2 Mo at 1.95 Å and 1 Zn at 2.02 Å. O4 has 2 Zn at 1.96 and 2.15 Å and 2 Mo at 2.07 Å. The shortest Zn–Mo distance is 3.23 Å and Zn–Zn 3.39 Å.", "Formation energy: −2.039 eV per atom, from hcp Zn (space group P6_3/mmc), bcc Mo (space group Im-3m) and O₂ molecules.", "Magnetism: no moments survive from a start with parallel spins.", "Band gap (r²SCAN+rVV10): 1.92 eV, indirect, from a point near k = (0.43, 0.14, 0) to M. At their nearest, the two edges' k-points lie 0.16 Å⁻¹ apart. The least direct gap is 1.93 eV, at M. Here k is in the reciprocal axes of the conventional cell."]}, "run_times": {"this_calculation": ["The learned potential PET-MAD, first guess at the structure, which DFT may not use (26 atoms): 13 s on 4 vCPUs (AMD EPYC).", "r²SCAN+rVV10 single point (26 atoms, 48 k-points, spin-polarised): 40 s on 4 vCPUs (Intel Xeon).", "r²SCAN+rVV10 single point (26 atoms, 196 k-points): 10 s on 16 vCPUs (Intel Xeon).", "r²SCAN+rVV10 relaxation (26 atoms, 48 k-points, 7 steps): 7 s on 16 vCPUs (AMD EPYC).", "r²SCAN+rVV10 single point with band energies, 2 runs (26 atoms, 48 k-points): 12 s (bands at 24 k-points) and 14 s (bands at 50 k-points) on 16 vCPUs.", "Together these used 15 vCPU-minutes."]}}